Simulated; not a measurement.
{"series": "Capture at the levels of Pd_Si in β-Si₃N₄", "what_changes": "the charge", "about": "These values are gathered from the members' own records, and the series may have further members that aren't given here. A pair of members is compared in the methods that have both. The methods disagree on it if two put it in opposite orders, each by more than any stated margin, and it's otherwise too close to tell if one is within that margin. Signs are counted likewise. A percentage is null where the mean size is within the margin. Agreement between methods doesn't show that they're right.", "quantities": [{"quantity": "the level above the valence band, in eV", "methods_and_checks": ["DFT, in supercells of 120 to 224 sites, with the screened hybrid HSE06, r²SCAN with 1/ε∞ of exact exchange (DD-r²SCAN), the middle-range hybrid HISS and plain r²SCAN. Each has its own band edges and its own curves, along the line between the two charges' minima. A small v is a vacancy. HSE06's levels passed their lab check, missing 55 measured ones, mostly in Si, Ge and GaN, by 0.13 eV on average (10% of the gap), while HISS's and r²SCAN's failed it. HSE06's differences within a host missed by 0.14 eV, nearly their own mean size, its only three in oxides were about 0.4 eV too shallow, and no gate oxide or silicon nitride was checked."], "members": [{"member": "(+1/0)", "note": "Its own record has further notes.", "HSE06": 0.37, "DD-r²SCAN": 0.73, "HISS": 0.52, "r²SCAN": 0.07}, {"member": "(0/-1)", "note": "Its own record has further notes.", "HSE06": 1.44, "DD-r²SCAN": 1.72, "HISS": 1.58, "r²SCAN": 1.07}, {"member": "(-1/-2)", "note": "Its own record has further notes.", "HSE06": 2.66, "DD-r²SCAN": 3.16, "HISS": 2.97, "r²SCAN": 2.25}, {"member": "(-2/-3)", "note": "Its own record has further notes.", "HSE06": 4.01, "r²SCAN": 3.37}, {"member": "(-3/-4)", "note": "Its own record has further notes.", "HSE06": 4.55, "r²SCAN": 3.83}], "agreement": {"margin": 0.03, "all methods": {"on_each_member's_sign": {"agree": 5, "disagree": 0}, "on_each_pair's_order": {"agree": 10, "disagree": 0}}, "r²SCAN against HSE06": {"on_each_member's_sign": {"agree": 5, "disagree": 0}, "on_each_pair's_order": {"agree": 10, "disagree": 0}, "mean_difference": -0.488, "mean_absolute_difference_as_percent_of_the_mean_size": 18.7, "mean_absolute_difference_in_changes_between_members_as_percent_of_their_mean_size": 10.2}, "DD-r²SCAN against HSE06": {"on_each_member's_sign": {"disagree": 0}, "on_each_pair's_order": {"disagree": 0}, "mean_difference": 0.38, "mean_absolute_difference_as_percent_of_the_mean_size": 25.5, "mean_absolute_difference_in_changes_between_members_as_percent_of_their_mean_size": 9.6}, "HISS against HSE06": {"on_each_member's_sign": {"disagree": 0}, "on_each_pair's_order": {"disagree": 0}, "mean_difference": 0.2, "mean_absolute_difference_as_percent_of_the_mean_size": 13.4, "mean_absolute_difference_in_changes_between_members_as_percent_of_their_mean_size": 7.4}}}, {"quantity": "the mean of the two charges' relaxation energies, in eV", "methods_and_checks": ["DFT, in supercells of 120 to 224 sites, with the screened hybrid HSE06, r²SCAN with 1/ε∞ of exact exchange (DD-r²SCAN), the middle-range hybrid HISS and plain r²SCAN. Each has its own band edges and its own curves, along the line between the two charges' minima. A small v is a vacancy. These missed their lab check: 20 in HSE06, mostly in GaN, were too large by 0.17 eV on average (53% of their mean), as an offset and not a factor, though changes within a host were good to 28%."], "members": [{"member": "(+1/0)", "note": "Its own record has further notes. r²SCAN's rests on an extended curve.", "HSE06": 0.6, "DD-r²SCAN": 0.57, "HISS": 0.59, "r²SCAN": 0.5}, {"member": "(0/-1)", "note": "Its own record has further notes.", "HSE06": 0.72, "DD-r²SCAN": 0.72, "HISS": 0.75, "r²SCAN": 0.65}, {"member": "(-1/-2)", "note": "Its own record has further notes.", "HSE06": 0.7, "DD-r²SCAN": 0.73, "HISS": 0.74, "r²SCAN": 0.67}, {"member": "(-2/-3)", "note": "Its own record has further notes.", "HSE06": 1.2, "r²SCAN": 1.23}, {"member": "(-3/-4)", "note": "Its own record has further notes.", "HSE06": 1.11, "r²SCAN": 1.01}], "agreement": {"margin": 0.03, "all methods": {"on_each_member's_sign": {"agree": 5, "disagree": 0}, "on_each_pair's_order": {"agree": 9, "disagree": 0}}, "r²SCAN against HSE06": {"on_each_member's_sign": {"agree": 5, "disagree": 0}, "on_each_pair's_order": {"agree": 9, "disagree": 0}, "mean_difference": -0.054, "mean_absolute_difference_as_percent_of_the_mean_size": 7.6, "mean_absolute_difference_in_changes_between_members_as_percent_of_their_mean_size": 20.5}, "DD-r²SCAN against HSE06": {"on_each_member's_sign": {"disagree": 0}, "on_each_pair's_order": {"disagree": 0}, "mean_difference": 0.0, "mean_absolute_difference_in_changes_between_members_as_percent_of_their_mean_size": 50.0}, "HISS against HSE06": {"on_each_member's_sign": {"disagree": 0}, "on_each_pair's_order": {"disagree": 0}, "mean_difference": 0.02, "mean_absolute_difference_as_percent_of_the_mean_size": 4.0, "mean_absolute_difference_in_changes_between_members_as_percent_of_their_mean_size": 41.7}}}, {"quantity": "the classical barrier to capturing an electron, in eV, where the level is in the gap and the curves give one under 2.5", "methods_and_checks": ["DFT, in supercells of 120 to 224 sites, with the screened hybrid HSE06, r²SCAN with 1/ε∞ of exact exchange (DD-r²SCAN), the middle-range hybrid HISS and plain r²SCAN. Each has its own band edges and its own curves, along the line between the two charges' minima. A small v is a vacancy. These missed their lab check: half of 16 in HSE06 were 0.12 to 2.3 eV where the measured activation energy is under 0.09, so a high one doesn't show that the real capture is slow."], "members": [{"member": "(+1/0)", "note": "Its own record has further notes. HSE06's is over 2.5."}, {"member": "(0/-1)", "note": "Its own record has further notes. HSE06's is over 2.5."}, {"member": "(-1/-2)", "note": "Its own record has further notes. HSE06's and r²SCAN's rest on an extended curve."}, {"member": "(-2/-3)", "note": "Its own record has further notes. HSE06's is not found, as the level stops moving."}, {"member": "(-3/-4)", "note": "Its own record has further notes.", "HSE06": 0.0, "r²SCAN": 0.01}]}, {"quantity": "the classical barrier to capturing a hole, in eV, where the level is in the gap and the curves give one under 2.5", "methods_and_checks": ["DFT, in supercells of 120 to 224 sites, with the screened hybrid HSE06, r²SCAN with 1/ε∞ of exact exchange (DD-r²SCAN), the middle-range hybrid HISS and plain r²SCAN. Each has its own band edges and its own curves, along the line between the two charges' minima. A small v is a vacancy. These missed their lab check: half of 16 in HSE06 were 0.12 to 2.3 eV where the measured activation energy is under 0.09, so a high one doesn't show that the real capture is slow."], "members": [{"member": "(+1/0)", "note": "Its own record has further notes.", "HSE06": 0.02, "DD-r²SCAN": 0.02, "HISS": 0.0, "r²SCAN": 0.09}, {"member": "(0/-1)", "note": "Its own record has further notes."}, {"member": "(-1/-2)", "note": "Its own record has further notes. HSE06's, DD-r²SCAN's, HISS's and r²SCAN's rest on an extended curve."}, {"member": "(-2/-3)", "note": "Its own record has further notes. HSE06's is over 2.5."}, {"member": "(-3/-4)", "note": "Its own record has further notes. HSE06's is over 2.5."}]}]}